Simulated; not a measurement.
{"formula": "Li3TlIn2O6", "space_group": "C2/m", "property": "band gap", "method": {"name": "HSE06, without phonons or spin–orbit coupling, but for the values that name the coupling", "program": "dft", "known_error": "In our tests on 31 oxides and halides of Zn, Cd, Ga, In, Ge, Sn or Sb, HSE06's gap was nearly always narrower than the measured one, by 0.55 eV on average."}, "notes": ["The change that spin–orbit coupling makes to the gap is from HSE06 made self-consistent with it.", "Coordinates of k are in the reciprocal axes of the conventional cell."], "structure": {"cell": {"a": 5.559, "b": 9.675, "c": 5.337, "beta": 109.87}, "sites": [["Li", "2a", 0, 0, 0], ["Li", "4g", 0, 0.3248, 0], ["Tl", "2d", 0, 0.5, 0.5], ["In", "4h", 0, 0.1663, 0.5], ["O", "4i", 0.2327, 0, 0.7428], ["O", "8j", 0.2479, 0.1734, 0.2573]], "relaxed_in": "r²SCAN", "starting_structure": "a calculated one from the Alexandria database"}, "values": {"band_gap_eV": 3.03, "gap_type": "indirect", "valence_top_at": "zone-boundary point k = (0, 1, 0)", "conduction_bottom_at": "Γ", "least_direct_gap_eV": 3.17, "least_direct_gap_at": "Γ", "band_gap_with_spin_orbit_eV": 3.02, "least_direct_gap_with_spin_orbit_eV": 3.16}, "ground_state": {"method": "r²SCAN", "program": "dft", "energy_above_hull_meV_per_atom": 31, "band_gap_eV": 2.15, "band_gap_with_spin_orbit_eV": 2.15, "magnetic_order": "none"}, "run_times": {"this_property": ["HSE06 single point with band energies, 2 runs (12 atoms): 7 s (3×3×3 k-mesh, bands at 2 k-points) and 9 s (80 k-points, bands at 4 k-points) on 16 vCPUs (AMD EPYC).", "HSE06+SOC single point with band energies (12 atoms, 3×3×3 k-mesh, bands at 2 k-points): 25 s on 16 vCPUs (AMD EPYC).", "Together these used 11 vCPU-minutes."]}}